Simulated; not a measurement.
{"formula": "VI3", "space_group": "C2/c", "property": "band gap", "method": {"name": "HSE06, without phonons or spin–orbit coupling, but for the values that name the coupling", "program": "dft", "known_error": "In our tests on 44 magnetic insulators of 3d metals, HSE06 missed the measured gap, mostly an edge of absorption, by 0.7 eV on average, and was usually too wide."}, "notes": ["Whether the gap is direct is judged in the zone of the magnetic cell, which is twice as large as the crystal's primitive cell and folds its bands.", "HSE06 can hold up moments and open a false gap in a compound that is really a metal, as many with one d electron or a mixed valence are.", "That is with the moments along c, and is only an estimate, since a magnet's band edges may be other states in the two methods.", "The remaining notes are on the crystal's structure and ground state.", "r²SCAN+U+rVV10 can choose the wrong magnetic order, or give one to a crystal that really has none.", "With a U, an order of the d orbitals can distort a crystal far more than it really does."], "caution": "The crystal's structure or ground state is in some doubt; see the notes after the results.", "values": {"band_gap_eV": 1.66, "gap_type": "indirect", "least_direct_gap_eV": 1.71, "band_gap_with_spin_orbit_eV": 1.45, "sizes_of_the_largest_moments_within_atomic_spheres_μB": {"V": 1.93}}, "measured": ["Measured on VI3 (phase not stated): band gap 0.7 eV.", "Measured on VI3 (phase not stated): band gap 0.7 eV (bulk).", "Measured on VI3 (phase not stated): band gap 0.6 eV (bulk)."], "structure": {"cell": {"a": 12.26, "b": 7.047, "c": 6.656, "beta": 91.17}, "sites": [["V", "4a", 0, 0, 0], ["I", "4e", 0, 0.3135, 0.25], ["I", "8f", 0.1566, 0.1572, 0.7465]], "relaxed_in": "r²SCAN+U+rVV10 (U = 1 eV on V)", "starting_structure": "a calculated one from the Open Quantum Materials Database"}, "ground_state": {"method": "r²SCAN+U+rVV10", "program": "dft", "energy_above_hull_meV_per_atom": 30, "band_gap_eV": 0.78, "band_gap_with_spin_orbit_eV": 0.57, "magnetic_order": "antiferromagnetic"}, "notes_on_the_results": {"notes": ["The gap with spin–orbit coupling is HSE06's, less the 0.21 eV that the coupling takes from the gap in r²SCAN+U+rVV10 on this structure.", "The remaining notes are on the crystal's structure and ground state.", "The crystal's relaxation began in space group P-62m with 8 atoms in the primitive cell, and didn't keep that symmetry.", "The crystal lies 30 meV per atom above another structure of this formula, one built by analogy with a form of VCl₃, in space group P-1."]}, "run_times": {"this_property": ["HSE06 single point with band energies (16 atoms, 18 k-points, bands at 8 k-points, spin-polarised): 3.0 min on 32 vCPUs (Intel Xeon)."]}}